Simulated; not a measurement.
{"formula": "Na2Cu2ThS4", "space_group": "C2/m", "property": "orbital make-up of the electronic states", "method": {"name": "r²SCAN, with Löwdin's projections of the states", "program": "our DFT code", "known_error": "In our tests on 61 crystals, our DFT code and VASP agreed within 0.05 eV on a centre and 1 point on a share nine times in ten, but another choice of orbitals often changes a share by 10 to 60% of itself, and typically moves a centre by 0.1 eV, or by 0.3 for an early metal's d and 0.7 for a metal's p."}, "notes": ["Our DFT code projects the states on free atoms' orbitals, made orthogonal by Löwdin's method, and our own script averages over energy, so counts and shares are approximate.", "A shell's centre is the mean energy of the middle 80% of its filled states, over all its element's atoms, and its marks are the means around their 10% and 90% points. Its count includes its share of the bonds, so a formally empty shell has one too.", "Energies are from the valence-band top, and states are counted down to −12 eV, or −17 for Th 6d and S 3p. A shell may have gaps between its marks, so its centre is a mean and needn't be a level. Weight in a distant band can pull a mark far out, and the centre too.", "The shares of the highest filled and the lowest empty state are means over any states that are degenerate with them. Those within 0.3 eV can differ, since a flatter band nearby can outweigh that state.", "In reality the 5f states of Th are much changed by spin–orbit coupling and by correlation, which are left out, so their figures are only a rough guide.", "The rest of the states lies in shells that aren't named, such as most elements' outer s, or in no orbital, as between the atoms. Most metals' empty p shells aren't projected on, so their neighbours' counts and shares take in part of that weight.", "The d shell of Th is wide enough to take in part of the neighbours' states, so its weight in the filled states can be too high.", "The f shell of Th is empty in the free atom, so its count is mixed in from other states, and its weight in the filled states depends much on the projection.", "r²SCAN puts the empty f levels of Th too low, so their share of the lowest empty states can be too high.", "These states are calculated without spin–orbit coupling, which would split Th 5f and Th 6d.", "The remaining notes are on the crystal's structure and ground state.", "r²SCAN puts Cu's and Ag's filled d levels too high, so such a compound's gap is typically 0.6 to 1.1 eV too narrow, and can close."], "values": {"filled_shells": {"Cu 3d": {"electrons_per_atom": 9.7, "centre_eV": -2.08, "lower_mark_eV": -3.8, "upper_mark_eV": -0.9}, "Th 6d": {"electrons_per_atom": 2.4, "centre_eV": null, "lower_mark_eV": null, "upper_mark_eV": -1.5}, "Th 5f": {"electrons_per_atom": 0.7, "centre_eV": -2.09, "lower_mark_eV": -4.2, "upper_mark_eV": -0.7}, "S 3p": {"electrons_per_atom": 4.8, "centre_eV": -3.3, "lower_mark_eV": -4.9, "upper_mark_eV": -1.0}}, "shares_within_0.3_eV_of_the_valence_band_top_percent": {"Cu 3d": 49, "S 3p": 45, "Th 6d": 2, "Th 5f": 2, "the rest": 2}, "shares_within_0.3_eV_of_the_conduction_band_bottom_percent": {"Th 6d": 71, "S 3p": 13, "Th 5f": 6, "Cu 3d": 2, "the rest": 8}, "shares_of_the_highest_filled_state_percent": {"S 3p": 50, "Cu 3d": 46, "Th 5f": 3, "the rest": 1}, "shares_of_the_lowest_empty_state_percent": {"Th 6d": 77, "S 3p": 13, "Cu 3d": 2, "the rest": 8}}, "structure": {"cell": {"a": 14.318, "b": 3.926, "c": 7.429, "beta": 115.57}, "sites": [["Na", "4i", 0.1351, 0, 0.5737], ["Cu", "4i", 0.3171, 0, 0.0119], ["Th", "2a", 0, 0, 0], ["S", "4i", 0.2148, 0, 0.1941], ["S", "4i", 0.4885, 0, 0.2564]], "relaxed_in": "r²SCAN", "starting_structure": "a calculated one, made by putting other elements into a structure from the Materials Project or the Crystallography Open Database and relaxing it with the learned potential PET-OMat"}, "ground_state": {"method": "r²SCAN", "program": "our DFT code", "energy_above_hull_meV_per_atom": 28, "magnetic_order": "none"}, "notes_on_the_results": {"notes": ["Part of Th 6d lies far down, among the s bands, which pull its lower mark down to −13.0 eV, and can pull its centre too, which comes out at −4.65 eV, so neither is given as a value."]}, "run_times": {"this_property": ["Our DFT code, r²SCAN single point with density of states (9 atoms, 196 k-points, 2,025-point k-mesh for the density of states): 23 s on 16 vCPUs (AMD EPYC)."]}}